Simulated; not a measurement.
{"fragment": "N2", "formula": "N2", "face": "tetragonal WSi₂(112)", "about": "Part of a network of reactions for the thermal atomic layer deposition of WSi2 on itself. The slab was cut from the crystal at rev-vdW-DF2's lattice (a = 3.226, c = 7.858 Å), and is 8.4 Å thick, with its lowest 57% of atoms held and Si outermost. In rev-vdW-DF2 it had the lowest surface energy of 19 endings of 9 low-index faces that aren't polar, each in its smallest cell, at chemical potentials midway between those of the film's equilibria with its two neighbouring solids. In rev-vdW-DF2's tests of this slab with Cl, CO and an adatom, a finer k-mesh than the energies' moved an energy of adsorption by up to 0.005 eV (0.3%), a wider cell (where the site was the same) by 0.04 eV (2.4%), and more held layers by 0.09 eV (5.5%), where the percentages are of those energies' mean size. Its outer atoms shift off their symmetric places, in patterns that lie within 0.02 eV a cell of one another. The film is taken to be this form of the crystal, though it may grow in another, or be amorphous.", "method": "Plane-wave PAW DFT. rev-vdW-DF2 made the structures and vibrations, from starts that learned potentials proposed, and r²SCAN+rVV10, optB88-vdW and RPBE are single points on those structures. optB88-vdW is close kin to rev-vdW-DF2, so their agreement shows little, and RPBE has no dispersion, so it binds large fragments too weakly. A star marks what is adsorbed. Each fragment is alone in its cell on a clean face, where a film that grows is crowded and rough. Energies are electronic, with no zero-point energy unless they say so. The slab is W24Si60, with its lowest 48 atoms held, in a cell of 1.24 nm² by 25 Å, with a dipole correction. Its k-mesh is 2×2 shifted for structures and 3×3 for energies, which are extrapolated from a Gaussian smearing of 0.2 eV. Each energy had a search for lower electronic states. rev-vdW-DF2's also tested for a magnet, and the other methods have spin only where it found one. Free molecules and solids were relaxed in rev-vdW-DF2 too, in cells and meshes of their own, and each method has one cutoff for them and the slab. Atoms count as bonded within 1.22 times the sum of their covalent radii plus 0.1 Å, and hollows of different stacking aren't told apart. Wavenumbers are with the slab held still, so by the reduced mass the stretch of a bond to one of its atoms is too low, by up to about half where that atom is much the lighter.", "search": "The learned potential PET-MAD relaxed 40 starts, which were made by docking it at random sites. It then tried 16 changes to the lowest. Another learned potential relaxed 48 more starts. DFT relaxed 5 of the proposed structures.", "known_errors": ["Against 9 binding energies of H, O and small molecules on Ru, Rh and Ir, derived from measurements, the mean absolute error was 0.33 eV (29% of the mean size) in rev-vdW-DF2, 0.49 (43%) in r²SCAN+rVV10, 0.33 (29%) in optB88-vdW and 0.29 (25%) in RPBE. In rev-vdW-DF2, all of them were too strong. RPBE's error is mostly that of NH₃ and two alkanes, which it binds too weakly or not at all. In rev-vdW-DF2, 7 differences between them of over 0.2 eV (0.61 on average) were 25% off, and 100% had the right sign. So rev-vdW-DF2 missed our pass mark (0.2 eV and 25%, with differences under 50% off and 85% right in sign). Trends between faces are barely tested. No measured case had a halogen, a precursor or a large ligand, or was on Mo or a compound.", "A random 75 early fragments were searched again, about three times as hard and from another seed. In rev-vdW-DF2 that found a state over 0.1 eV lower (3% of a mean formation energy) in 6 of them, by at most 0.8 eV. The larger ones among them had had about 50 to 65 starts on PET-MAD, where later ones have 112."], "adsorption_energy_eV": {"reaction": "N2(g) → N2*", "rev-vdW-DF2": -0.13, "r²SCAN+rVV10": -0.13, "optB88-vdW": -0.16, "RPBE": 0.06, "range": "0.22 eV, 183% of their mean size (0.03 eV without RPBE)", "signs": "differ, but only by RPBE's"}, "formation_energy_eV": {"reaction": "2 NH3(g) → N2* + 3 H2(g)", "rev-vdW-DF2": 1.56, "r²SCAN+rVV10": 1.86, "optB88-vdW": 1.38, "RPBE": 1.67, "range": "0.48 eV, 30% of their mean size (0.48 eV without RPBE)", "signs": "agree"}, "desorption": {"about": "Whole, by detailed balance with an ideal gas, assuming that every collision sticks with no barrier, on 15 sites a nm². It may react sooner. The adsorbate's atoms vibrate harmonically on a rigid slab, with imaginary modes and those under 50 cm⁻¹ raised to that, which understates the entropy of what is loosely bound.", "°C": [200, 300, 400], "rev-vdW-DF2_zero_point_change_on_adsorbing_eV": 0.02, "free_energy_of_adsorption_at_10_Pa_eV": {"rev-vdW-DF2": [0.74, 0.91, 1.08], "r²SCAN+rVV10": [0.74, 0.91, 1.08], "optB88-vdW": [0.71, 0.88, 1.04]}, "log10_rate_constant_per_s": {"rev-vdW-DF2": [12.1, 12.2, 12.2], "r²SCAN+rVV10": [12.1, 12.1, 12.2], "optB88-vdW": [11.7, 11.9, 11.9], "range": [0.4, 0.3, 0.3]}, "unbound_at_this_structure_or_too_weakly_bound_for_a_rate_in": ["RPBE"]}, "in_rev-vdW-DF2": {"bonded": "no bond to the slab", "bonds_to_the_slab_Å": "none, and the nearest contact is 3.53 Å", "own_bonds_Å": {"N1–N2": 1.1}, "bader_charge_e": -0.04, "bader_charges_e": {"N1": -0.02, "N2": -0.02}, "work_function_eV": {"clean": 4.63, "with_it": 4.63}, "largest_move_of_a_slab_atom_Å": 0.02, "wavenumbers_cm-1": "21i 23 34 51 72 2334", "structure_Å": "N1 0.00 0.00 2.83; N2 -0.81 -0.74 2.86"}, "run_times": ["a search for a fragment's poses with the learned potential PET-MAD (86 atoms): 191 s on 16 vCPUs (AMD EPYC).", "relaxations with a learned potential, and not DFT (86 atoms): 5 s on one shared H100.", "rev-vdW-DF2 relaxation of a slab, 6 runs (84 to 86 atoms): 26 to 167 s each on 16 vCPUs (AMD EPYC, Intel Xeon).", "rev-vdW-DF2 single point on a slab, with a search for lower electronic states, 3 runs (84 to 86 atoms): 16 to 197 s each on 16 vCPUs (AMD EPYC).", "r²SCAN+rVV10 single point on a slab, with a search for lower electronic states, 2 runs (84 to 86 atoms): 82 to 178 s each on 16 vCPUs (AMD EPYC).", "optB88-vdW single point on a slab, with a search for lower electronic states, 2 runs (84 to 86 atoms): 29 to 34 s each on 16 vCPUs (AMD EPYC).", "RPBE single point on a slab, with a search for lower electronic states, 2 runs (84 to 86 atoms): 19 to 89 s each on 16 vCPUs (AMD EPYC, Intel Xeon).", "rev-vdW-DF2 force constants of an adsorbate by finite differences in the DFT code (86 atoms): 143 s on 16 vCPUs (AMD EPYC)."]}